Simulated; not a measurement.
{"formula": "Ba3Pt4Ge4", "space_group": "Immm", "property": "plasma frequency and Fermi velocity", "method": {"name": "r²SCAN", "program": "The DFT code and BoltzTraP2 26.3.1", "known_error": "In our tests on 28 metals, its plasma frequencies missed the measured ones by 13% in the median and were mostly too high, most of all in the magnets Fe and FeSn, at 1.7 and 2.6 times the measured."}, "notes": ["BoltzTraP2 interpolated the bands from 2568 irreducible k-points. The sums over the Fermi surface are at 300 K, without spin–orbit coupling. The plasma frequency is Drude's, unscreened. All electrons are taken to have one mean free path λ, which isn't calculated. Correlations that make electrons heavier are left out."], "values": {"plasma_frequency_eV": 3.2, "rms_fermi_velocity_1e5_m_per_s": 4.26, "resistivity_times_mean_free_path_1e-16_ohm_m2": 23.1, "lowest_plasma_frequency_eV": 2.2, "highest_plasma_frequency_eV": 3.76, "resistivity_times_mean_free_path_along_best_axis_1e-16_ohm_m2": 16.9, "resistivity_times_mean_free_path_along_worst_axis_1e-16_ohm_m2": 49.6}, "structure": {"cell": {"a": 4.441, "b": 4.709, "c": 24.955}, "sites": [["Ba", "2a", 0, 0, 0], ["Ba", "4j", 0.5, 0, 0.1464], ["Pt", "4i", 0, 0, 0.2462], ["Pt", "4j", 0.5, 0, 0.3992], ["Ge", "4i", 0, 0, 0.45], ["Ge", "4j", 0.5, 0, 0.2964]], "relaxed_in": "r²SCAN", "starting_structure": "a calculated one from the Alexandria database"}, "ground_state": {"method": "r²SCAN", "program": "dft", "energy_above_hull_meV_per_atom": 111, "magnetic_order": "none"}, "notes_on_the_results": {"notes": ["The plasma frequency is 3.76 eV along a, 3.42 along b and 2.20 along c, with a root mean square of 3.20. On their own k-mesh, these sums have 0.51 states per eV and atom at the Fermi level.", "The resistivity times λ is 16.9 × 10⁻¹⁶ Ω m² along a, 19.9 along b and 49.6 along c, with a harmonic mean of 23.1."]}, "run_times": {"this_property": ["r²SCAN single point with band energies, 10 runs (11 atoms, 200 k-points): from 14 s (bands at 67 k-points) to 57 s (bands at 1,284 k-points) on 16 vCPUs (AMD EPYC), summing to 4.9 min.", "BoltzTraP2, band interpolation and Boltzmann transport, 5 runs (11 atoms, 8 bands): from 3 s (67 irreducible k-points) to 41 s (2,568 irreducible k-points) on 4 vCPUs (AMD EPYC), summing to 62 s.", "Together these used 83 vCPU-minutes."]}}